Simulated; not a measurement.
{"material": "amorphous Zr₀.₈Be₀.₂O₁.₈ on GaN", "family": "amorphous insulators on GaN and silicon carbide", "design": {"channel": "GaN", "host": "Zr", "guest": "Be", "share": 0.2, "nitrogen": 0}, "what": "one cell of amorphous Zr₀.₈Be₀.₂O₁.₈", "formula": "Be7Zr28O63", "method": "Quenched from the melt with the learned potential PET-MAD, which also gave the vibrations, and relaxed with its cell in r²SCAN (our DFT code). The gap with vibrations is from one snapshot, so its difference from the gap at rest is noisy. A gap is at Γ. It passes over one filled level for every 20 anions, and up to as many empty ones that are spread over fewer than ten atoms. The optical permittivity is from r²SCAN in VASP.", "check_against_measurements": {"summary": "Barriers for holes were compared with 18 photoemission values from three groups, mostly of simple oxides on GaN. A change of insulator within one group's values was 0.63 eV off, against 1.03 eV for predicting no change, but among the metal oxides alone it was hardly better than predicting no change. Barriers for electrons failed the same check (1.6 eV off, no better than no change), and oxynitrides, the interface's own dipole and the other properties are unchecked.", "properties": {"barrier for holes": {"bar": "missed, with an error in a change of 0.63 eV, where 0.5 was allowed and predicting no change gives 1.03", "least_change_taken_as_resolved": "0.65 eV"}}, "failed": {"barrier for electrons": "an error in a change of 1.63 eV, against a bar of 0.50 and 1.60 for predicting no change"}}, "known_limit": "Against 12 measured cases on GaN and SiC, ten of this method's conduction edges were within about 0.8 eV, as often high as low. MgO's was about 3 eV too low, and that of an oxide of Al and Ti 1.5 eV too high. So a change in the barrier for electrons between insulators was no better than predicting none.", "caveats": ["By our own rule, a cell is partly crystallised if its cations' strongest Bragg peak is over half a perfect crystal's. Glassy ones have 0.15 to 0.4 of it, and some lie between.", "The hybrid's gaps of these glasses can miss those of real films by about 2 eV either way. Silica's is 9.9 eV against a measured 8.9 (Afanas'ev and Stesmans, 2000), and MgO's barriers on GaN are 2.3 eV for holes and 0.1 for electrons, against a measured 1.2 and 2.8 (Supardan and colleagues, 2019)."], "quench_ps": 13.8, "partly_crystallised": false, "density_g_cm3": 5.075, "optical_permittivity_zz": 4.371, "gap_ev": {"r2scan": 4.187, "hse06": 5.255, "dielectric_dependent_pbe0": 5.82, "dielectric_dependent_pbe0_with_vibrations": 5.591}, "cations": {"Be": {"anions_around": 3.571, "median_bond_angstrom": 1.615}, "Zr": {"anions_around": 6.679, "median_bond_angstrom": 2.144}}, "largest_force_left_ev_angstrom": 0.052, "structure_from_learned_potential": {"lattice_angstrom": [[10.635, 0.0, 0.0], [0.0, 10.635, 0.0], [0.0, 0.0, 10.635]], "sites_fractional": [["O", 0.9265, 0.4809, 0.8131], ["Zr", 0.1445, 0.7017, 0.1287], ["O", 0.6848, 0.4629, 0.0318], ["O", 0.4135, 0.9456, 0.764], ["Zr", 0.7073, 0.3008, 0.6533], ["Zr", 0.7857, 0.8425, 0.4447], ["O", 0.3221, 0.4761, 0.2973], ["Zr", 0.2899, 0.2605, 0.7465], ["O", 0.8746, 0.2492, 0.2243], ["O", 0.7808, 0.676, 0.8149], ["Zr", 0.5427, 0.683, 0.0517], ["O", 0.2358, 0.8196, 0.9925], ["O", 0.9545, 0.3908, 0.0258], ["O", 0.3155, 0.4397, 0.6081], ["O", 0.6728, 0.2135, 0.0328], ["Zr", 0.4263, 0.8524, 0.2982], ["Zr", 0.1524, 0.0119, 0.9954], ["Zr", 0.8709, 0.5947, 0.6709], ["O", 0.9894, 0.7564, 0.6848], ["Zr", 0.9657, 0.5614, 0.3825], ["O", 0.4949, 0.856, 0.1052], ["O", 0.1623, 0.9241, 0.5405], ["Zr", 0.6426, 0.6009, 0.3711], ["Be", 0.2679, 0.025, 0.4996], ["O", 0.663, 0.2105, 0.3224], ["O", 0.81, 0.6499, 0.4852], ["O", 0.5782, 0.0754, 0.6451], ["O", 0.2167, 0.5732, 0.0251], ["O", 0.4392, 0.7292, 0.6701], ["Zr", 0.3022, 0.8007, 0.8158], ["O", 0.9282, 0.9444, 0.5141], ["O", 0.0592, 0.567, 0.565], ["Be", 0.436, 0.5092, 0.2136], ["O", 0.9744, 0.1175, 0.9647], ["O", 0.1152, 0.3642, 0.7008], ["O", 0.2175, 0.6405, 0.7206], ["O", 0.1565, 0.217, 0.1474], ["O", 0.6038, 0.0183, 0.8891], ["O", 0.9588, 0.693, 0.05], ["Zr", 0.5392, 0.0516, 0.0665], ["Zr", 0.7911, 0.0792, 0.9228], ["Zr", 0.8504, 0.8334, 0.1414], ["Be", 0.3367, 0.5305, 0.9644], ["O", 0.2409, 0.1633, 0.5808], ["O", 0.8008, 0.4921, 0.2886], ["O", 0.4292, 0.6576, 0.8935], ["Zr", 0.7078, 0.342, 0.1943], ["O", 0.0605, 0.5358, 0.2206], ["Zr", 0.9996, 0.2873, 0.8543], ["Zr", 0.3194, 0.1608, 0.2165], ["O", 0.7148, 0.8263, 0.6382], ["O", 0.4578, 0.2043, 0.8256], ["O", 0.0072, 0.1439, 0.7017], ["O", 0.5516, 0.2948, 0.5427], ["O", 0.8459, 0.2149, 0.533], ["O", 0.0364, 0.3766, 0.3997], ["O", 0.8566, 0.933, 0.8133], ["Zr", 0.5361, 0.126, 0.4506], ["Be", 0.1738, 0.4967, 0.6515], ["O", 0.5966, 0.4324, 0.7749], ["O", 0.4127, 0.9686, 0.4846], ["O", 0.0056, 0.7449, 0.338], ["Be", 0.782, 0.8174, 0.7674], ["O", 0.33, 0.0438, 0.0571], ["O", 0.6864, 0.0042, 0.4379], ["O", 0.1812, 0.2067, 0.8836], ["O", 0.0565, 0.9113, 0.1349], ["Be", 0.1041, 0.6841, 0.6428], ["Zr", 0.0521, 0.2386, 0.5376], ["O", 0.4582, 0.2404, 0.1008], ["O", 0.7453, 0.7505, 0.2759], ["O", 0.3865, 0.2317, 0.3792], ["O", 0.4901, 0.0362, 0.2599], ["O", 0.7221, 0.7133, 0.0377], ["Zr", 0.0357, 0.3472, 0.1952], ["O", 0.8048, 0.2413, 0.8123], ["Zr", 0.4506, 0.5463, 0.7101], ["O", 0.8819, 0.9514, 0.2938], ["Zr", 0.4132, 0.4094, 0.4392], ["O", 0.5657, 0.7845, 0.433], ["O", 0.5599, 0.4395, 0.291], ["O", 0.5318, 0.5442, 0.5231], ["O", 0.7435, 0.98, 0.0838], ["O", 0.3591, 0.4266, 0.8525], ["Zr", 0.845, 0.5616, 0.9701], ["Zr", 0.533, 0.8809, 0.6121], ["Zr", 0.8336, 0.1228, 0.3693], ["Zr", 0.0153, 0.9534, 0.6844], ["O", 0.4969, 0.6559, 0.2381], ["Be", 0.5105, 0.0676, 0.7819], ["O", 0.4484, 0.4948, 0.0637], ["O", 0.7972, 0.4422, 0.5901], ["O", 0.2485, 0.0206, 0.3329], ["O", 0.1562, 0.9417, 0.8139], ["Zr", 0.5297, 0.3483, 0.9495], ["O", 0.0351, 0.1237, 0.39], ["Zr", 0.0797, 0.9255, 0.3581], ["O", 0.2555, 0.7807, 0.2735]]}, "structure_after_r2scan": {"lattice_angstrom": [[10.416, 0.052, -0.104], [0.052, 10.706, -0.063], [-0.104, -0.063, 10.639]], "sites_fractional": [["O", 0.9298, 0.4797, 0.8188], ["Zr", 0.1442, 0.703, 0.1234], ["O", 0.6944, 0.4463, 0.0292], ["O", 0.3895, 0.9726, 0.7176], ["Zr", 0.7074, 0.3029, 0.6479], ["Zr", 0.8114, 0.8356, 0.4505], ["O", 0.3128, 0.407, 0.2599], ["Zr", 0.2885, 0.2707, 0.7526], ["O", 0.8841, 0.2556, 0.2324], ["O", 0.7844, 0.6772, 0.8171], ["Zr", 0.5286, 0.6861, 0.0596], ["O", 0.2449, 0.8233, 0.0034], ["O", 0.9626, 0.393, 0.0349], ["O", 0.3039, 0.4426, 0.5942], ["O", 0.6745, 0.2047, 0.0292], ["Zr", 0.4067, 0.868, 0.2963], ["Zr", 0.1501, 0.0134, 0.017], ["Zr", 0.8749, 0.5941, 0.6757], ["O", 0.9909, 0.7585, 0.6817], ["Zr", 0.961, 0.5586, 0.39], ["O", 0.4919, 0.86, 0.1148], ["O", 0.1725, 0.9242, 0.5539], ["Zr", 0.6289, 0.6081, 0.3702], ["Be", 0.2945, 0.0118, 0.5858], ["O", 0.6666, 0.2048, 0.3168], ["O", 0.7969, 0.6435, 0.4935], ["O", 0.5876, 0.0826, 0.6368], ["O", 0.2153, 0.5697, 0.0256], ["O", 0.4829, 0.7457, 0.7013], ["Zr", 0.3164, 0.8203, 0.8219], ["O", 0.9334, 0.9679, 0.5201], ["O", 0.0646, 0.5707, 0.5731], ["Be", 0.428, 0.4843, 0.1989], ["O", 0.9704, 0.1196, 0.9658], ["O", 0.1037, 0.3565, 0.6889], ["O", 0.2425, 0.6852, 0.7133], ["O", 0.1493, 0.2032, 0.1423], ["O", 0.5889, 0.0076, 0.8787], ["O", 0.9541, 0.6842, 0.0588], ["Zr", 0.5368, 0.0536, 0.0624], ["Zr", 0.7877, 0.0787, 0.9178], ["Zr", 0.8424, 0.8303, 0.1402], ["Be", 0.336, 0.5347, 0.9567], ["O", 0.241, 0.1566, 0.6039], ["O", 0.7945, 0.4938, 0.2921], ["O", 0.4199, 0.6607, 0.8998], ["Zr", 0.7115, 0.3404, 0.1981], ["O", 0.0637, 0.5443, 0.2363], ["Zr", 0.9962, 0.2889, 0.858], ["Zr", 0.3271, 0.1822, 0.2116], ["O", 0.7304, 0.8336, 0.6351], ["O", 0.4665, 0.212, 0.8159], ["O", 0.9995, 0.1421, 0.7107], ["O", 0.5534, 0.3007, 0.5272], ["O", 0.8436, 0.2105, 0.5259], ["O", 0.0474, 0.377, 0.4146], ["O", 0.8605, 0.9272, 0.8222], ["Zr", 0.54, 0.1237, 0.4429], ["Be", 0.1554, 0.4628, 0.61], ["O", 0.5934, 0.4419, 0.7648], ["O", 0.4084, 0.9758, 0.4781], ["O", 0.9949, 0.7494, 0.3862], ["Be", 0.785, 0.8154, 0.7701], ["O", 0.3383, 0.0587, 0.0383], ["O", 0.6888, 0.9913, 0.4299], ["O", 0.1795, 0.2296, 0.8898], ["O", 0.0443, 0.8955, 0.1264], ["Be", 0.1147, 0.691, 0.6429], ["Zr", 0.0485, 0.2232, 0.5413], ["O", 0.4655, 0.2505, 0.0969], ["O", 0.7419, 0.7511, 0.2812], ["O", 0.3705, 0.2179, 0.3958], ["O", 0.4879, 0.0487, 0.2553], ["O", 0.7128, 0.7012, 0.0416], ["Zr", 0.0507, 0.3508, 0.202], ["O", 0.7924, 0.2438, 0.8129], ["Zr", 0.444, 0.5609, 0.7047], ["O", 0.8934, 0.9432, 0.2942], ["Zr", 0.4083, 0.3995, 0.4319], ["O", 0.5463, 0.783, 0.4307], ["O", 0.5525, 0.4375, 0.291], ["O", 0.5146, 0.5492, 0.5183], ["O", 0.7417, 0.9767, 0.0772], ["O", 0.3569, 0.4376, 0.8412], ["Zr", 0.8429, 0.5568, 0.9732], ["Zr", 0.5455, 0.8851, 0.5988], ["Zr", 0.8386, 0.1131, 0.3636], ["Zr", 0.0159, 0.9531, 0.6949], ["O", 0.4717, 0.6455, 0.237], ["Be", 0.5084, 0.0742, 0.7673], ["O", 0.4523, 0.4915, 0.0538], ["O", 0.8127, 0.4361, 0.5939], ["O", 0.2499, 0.0037, 0.2727], ["O", 0.1584, 0.9512, 0.8294], ["Zr", 0.5392, 0.3503, 0.9415], ["O", 0.0481, 0.1209, 0.3832], ["Zr", 0.097, 0.9246, 0.3669], ["O", 0.2364, 0.7743, 0.2888]]}, "run_times": ["r²SCAN and HSE06 on the channel's crystal in our DFT code (4 atoms): 11 s on 16 vCPUs (Intel Xeon).", "melt, quench and vibrations of the glass with PET-MAD, 6 runs (98 atoms): 1,507 to 1,770 s each on 4 vCPUs (AMD EPYC).", "r²SCAN relaxation of the glass in our DFT code, 6 runs (98 atoms): 100 to 441 s each on 16 vCPUs (AMD EPYC, Intel Xeon).", "levels of the glass in our DFT code, once with HSE06 and twice with dielectric-dependent PBE0, 6 runs (98 atoms): 173 to 365 s each on 16 vCPUs (AMD EPYC, Intel Xeon).", "melt and quench of the insulator on the channel with PET-MAD, 10 runs (289 atoms): 825 to 2,373 s each on 16 vCPUs (AMD EPYC, Intel Xeon).", "r²SCAN relaxation of the stack in our DFT code, 10 runs (379 atoms): 349 to 1,138 s each on 16 vCPUs (AMD EPYC, Intel Xeon)."]}